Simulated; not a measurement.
{"formula": "LaCoF7", "space_group": "P2_1/c", "property": "effective masses", "method": {"name": "r²SCAN+U without spin–orbit coupling or phonons, as the bare bands' conductivity masses, averaged over each edge's carriers at 300 K", "program": "The DFT code and BoltzTraP2 26.3.1"}, "notes": ["A carrier's mass is the harmonic mean over directions.", "The distance to the next band is the least at one k-point, among the states within 0.1 eV of the edge.", "The moments are held in their order, which a real crystal may have lost at 300 K. Another order, even of nearly the same energy, can halve or double a heavy mass.", "Values are capped at 50 mₑ. A heavier mass is only rough, and the interpolation's noise can make it far too light.", "These masses can depend strongly on the U, and with the same U two codes differed by a quarter in one of our tests. Real carriers in such a crystal may hop as small polarons, which are left out.", "Coordinates of k are in the reciprocal axes of the conventional cell.", "The remaining notes are on the crystal's structure and ground state.", "In our tests on five chlorides and bromides, the gap in r²SCAN with a U was up to 1.5 eV too narrow. We have tested no fluoride, whose gap may be several eV too narrow.", "r²SCAN+U can choose the wrong magnetic order, or give one to a crystal that really has none."], "caution": "Some of these results are doubtful; see the notes after them.", "structure": {"cell": {"a": 9.088, "b": 5.31, "c": 12.185, "beta": 119.12}, "sites": [["La", "4e", 0.1911, 0.2363, 0.2614], ["Co", "4e", 0.2775, 0.7428, 0.0418], ["F", "4e", 0.041, 0.6392, 0.7223], ["F", "4e", 0.0536, 0.7368, 0.9552], ["F", "4e", 0.2702, 0.5678, 0.1646], ["F", "4e", 0.2706, 0.0248, 0.1183], ["F", "4e", 0.2863, 0.0412, 0.4667], ["F", "4e", 0.2896, 0.5801, 0.4221], ["F", "4e", 0.5014, 0.7364, 0.1318]], "relaxed_in": "r²SCAN+U (U = 2.3 eV on Co)", "starting_structure": "a guess, made by putting other elements into another crystal's structure, and relaxing or resizing it with learned potentials"}, "values": {"electron_mass_mₑ": "over 50", "electron_masses_by_direction_mₑ": {"along b": "over 50", "along c": "over 50", "normal to the bc plane": "over 50"}, "electron_density_of_states_mass_mₑ": 29, "effective_density_of_conduction_states_at_300_K_per_cm3": 3.9e+21, "conduction_bottom_at": "zone-boundary point k = (0.5, 0, 0)", "distance_to_the_next_conduction_band_of_its_spin_eV": 0.0, "hole_mass_mₑ": 21, "hole_masses_by_direction_mₑ": {"at 5° from the normal to the ab plane": 14, "at 5° from a": 23, "along b": 31}, "hole_density_of_states_mass_mₑ": 12, "effective_density_of_valence_states_at_300_K_per_cm3": 1e+21, "valence_top_at": "Γ", "distance_to_the_next_valence_band_of_its_spin_eV": 0.0}, "ground_state": {"method": "r²SCAN+U", "program": "dft", "energy_above_hull_meV_per_atom": 0, "magnetic_order": "antiferromagnetic", "kind_of_order_is_decided_in_this_method": false}, "notes_on_the_results": {"notes": ["The conduction band comes within 0.02 eV of its bottom at Γ too.", "Electrons, whose edge lies at the zone-boundary point k = (0.5, 0, 0): 120 mₑ along b, 440 along c and 2800 normal to the bc plane, with a harmonic mean of 270. Their band comes within 0.02 eV of that edge at Γ, where the gap counts as direct. Their density-of-states mass, with all bands and valleys, is 28.8 mₑ. At the edge's own wavevector, the next band of its spin lies 0.02 eV higher. Among the states within 0.1 eV of the edge, that vertical distance falls to zero.", "The gap of these bands, 2.16 eV, is well under HSE06's, 3.73, but HSE06 can overstate the gaps of such compounds, so either may be the nearer.", "The remaining notes are on the crystal's structure and ground state.", "The magnetic order is undecided, since the lowest states are too close to rank with confidence.", "The gap depends on the order: in r²SCAN+U and on the same k-points, another state, with a net moment of 0.5 μB per formula unit, has a gap that is 0.11 eV narrower."], "on_the_method": {"known_error": "We have no test on magnets or on bands as narrow as its electrons' and holes', whose masses depend strongly on the functional and the U, and whose real carriers often hop as small polarons."}}, "run_times": {"this_property": ["r²SCAN+U single point with band energies, 7 runs (36 atoms, 72 k-points, spin-polarised): from 61 s (bands at 19 k-points) to 5.1 min (bands at 160 k-points) on 16 vCPUs (AMD EPYC), summing to 21 min.", "BoltzTraP2, band interpolation and Boltzmann transport (36 atoms, 26 bands, 135 irreducible k-points): 8 s on 4 vCPUs (AMD EPYC).", "Together these used 5.5 vCPU-hours."]}}